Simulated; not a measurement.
{"formula": "Ni9S8", "space_group": "Fm-3m", "property": "magnetocrystalline anisotropy and orbital moments", "method": {"name": "r²SCAN with spin–orbit coupling, by second variation with a local stand-in for r²SCAN's exchange–correlation kernel in the spins' response", "program": "dft", "known_error": "We haven't tested its orbital moments against measurements."}, "notes": ["Orbital moments are means over a site's atoms, within atomic spheres, in second variation, and positive where parallel to the atom's spin.", "The finest k-mesh has 216 points, with 141 empty bands and a smearing of 0.1 eV.", "An element's sites are numbered as they come in the structure.", "The remaining notes are on the crystal's structure and ground state.", "r²SCAN can give a metal moments that are too large, or that the real one lacks, and can choose the wrong order."], "caution": "The crystal's structure or ground state is in some doubt; see the notes after the results.", "structure": {"cell": {"a": 10.006}, "sites": [["Ni", "4a", 0, 0, 0], ["Ni", "32f", 0.3731, 0.3731, 0.3731], ["S", "8c", 0.25, 0.25, 0.25], ["S", "24e", 0.2428, 0, 0]], "relaxed_in": "r²SCAN", "starting_structure": "a guess, made by putting other elements into another crystal's structure, and relaxing or resizing it with learned potentials"}, "values": {"anisotropy_constant_MJ_per_m3": null, "spin_magnetisation_T": 0.22, "orbital_moments_μB": {"spins along a": {"Ni1": 0.053, "Ni2": 0.01, "S1": 0.003, "S2": 0.004}}}, "ground_state": {"method": "r²SCAN", "program": "dft", "energy_above_hull_meV_per_atom": 26, "magnetic_order": "ferromagnetic"}, "notes_on_the_results": {"notes": ["Spin–orbit coupling is added to the collinear state by second variation. In r²SCAN the spin moments within atomic spheres are Ni1 1.19, Ni2 0.34, S2 0.11 μB.", "The crystal and its order are cubic, so to second order in the coupling no direction is favoured. The fourth-order constant that is left isn't calculated. In a metal it is usually some hundredths of a MJ/m³, but can be much more where an atom has a large orbital moment.", "The remaining notes are on the crystal's structure and ground state.", "Another structure of this formula, one from the Materials Project in space group C222, lies 9 meV per atom below the crystal."]}, "run_times": {"this_property": ["r²SCAN single point with force-theorem magnetic anisotropy (17 atoms, 6×6×6 k-mesh, spin-polarised): 29 s on 16 vCPUs (AMD EPYC)."]}}